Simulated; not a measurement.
{"formula": "Cs3Ag2HP4O14", "space_group": "P-1", "property": "magnetic ground state among collinear orders", "method": {"name": "r²SCAN", "program": "dft", "known_error": "On insulators without a U in our tests, it told rightly whether a magnet has a net moment or is an antiferromagnet in 124 of 135, missed measured ordered moments by 0.4 μB on average, and gave an order to 9 of 22 that really have none. Its competing phases and elements may have used any of our builds. Put on one zero, their energies agreed within 0.13 meV per atom in nine of ten, but about one magnetic run in fifty ended in another state."}, "notes": ["The moments are spins alone, and a site's is that within a sphere whose radius is about 0.4 of its atom's shortest bond.", "A label such as O1 counts that element's sites, in the structure's order."], "caution": "Some of these results are doubtful; see the notes after them.", "structure": {"cell": {"a": 5.6, "b": 6.157, "c": 13.532, "alpha": 94.75, "beta": 99.8, "gamma": 115.43}, "sites": [["Cs", "1a", 0, 0, 0], ["Cs", "2i", 0.2048, 0.8458, 0.5773], ["Ag", "2i", 0.0125, 0.7343, 0.2715], ["H", "1e", 0.5, 0.5, 0], ["P", "2i", 0.4151, 0.4759, 0.3289], ["P", "2i", 0.442, 0.6899, 0.1476], ["O", "2i", 0.2537, 0.1477, 0.8129], ["O", "2i", 0.281, 0.6298, 0.3664], ["O", "2i", 0.2978, 0.2215, 0.3505], ["O", "2i", 0.2736, 0.3815, 0.632], ["O", "2i", 0.2793, 0.8243, 0.1699], ["O", "2i", 0.357, 0.4561, 0.2049], ["O", "2i", 0.366, 0.5814, 0.0345]], "relaxed_in": "r²SCAN", "starting_structure": "a calculated one from the Open Quantum Materials Database"}, "values": {"magnetic_order": "antiferromagnetic", "kind_of_order_is_decided_in_this_method": true, "net_moment_μB_per_formula_unit": 0.0, "site_moments_μB": {"Ag": [0.45, -0.45], "O1": [0.07, -0.07], "O2": [0.07, -0.07], "O4": [0.07, -0.07], "O5": [0.06, -0.06]}, "list_of_orders": [{"order": "the ground state's order (spins opposed in all of the Ag–Ag pairs at 5.60 Å, all at 6.14 Å, none at 6.78 Å and none at 7.68 Å)", "energy_meV_per_magnetic_atom": -54}, {"order": "spins opposed in all of the Ag–Ag pairs at 5.60 Å, all at 6.14 Å, all at 6.78 Å and none at 7.68 Å", "energy_meV_per_magnetic_atom": -54}, {"order": "spins opposed in all of the Ag–Ag pairs at 5.60 Å, all at 6.14 Å, none at 6.78 Å and all at 7.68 Å", "energy_meV_per_magnetic_atom": -54}, {"order": "spins opposed in all of the Ag–Ag pairs at 5.60 Å, all at 6.14 Å, all at 6.78 Å and all at 7.68 Å", "energy_meV_per_magnetic_atom": -54}, {"order": "parallel spins", "energy_meV_per_magnetic_atom": 0}]}, "ground_state": {"method": "r²SCAN", "program": "dft", "energy_above_hull_meV_per_atom": 7}, "notes_on_the_results": {"notes": ["By their coarse meshes of k-points, the list's energies can be several meV off.", "Spins are opposed in all of the Ag–Ag pairs at 5.60 Å and in all at 6.16 Å. The spins form alternating (1 −1 1) layers, 4.5 Å apart.", "This is the lowest state found from 22 collinear starts. The list's distances and energies, per Ag, are from rougher runs with fewer k-points, on the structure relaxed from parallel spins. With the two compared states relaxed and with the full k-points, this state lies 60 meV per Ag below parallel spins. The list leaves out further states, from −54 up.", "Without a U, the gap in r²SCAN of a compound with moments on an open d shell can be several times too narrow."]}}